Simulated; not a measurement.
{"formula": "KSb5S8", "space_group": "Pc", "property": "Bader charges", "method": {"name": "r²SCAN+rVV10, with Bader's analysis of the density", "program": "our DFT code", "known_error": "In our tests on over 100 crystals, our DFT code's and VASP's mean charges of an element differed by 0.01 e in the median, and by about 0.3 e at most, in perchlorates, where our DFT code's match a calculation with all the electrons."}, "notes": ["Sites are numbered by element in the order of the structure's list, and are given only where an element's atoms differ by 0.05 e or more.", "A Bader charge is not an oxidation state: in a salt it's usually smaller, and in an alloy it also counts how the atoms share the space.", "Our own script averages the atoms' charges, and gives any maximum of the density on a bond between two like atoms of a non-metal or metalloid to those atoms.", "The values leave out spin–orbit coupling.", "The remaining notes are on the crystal's structure and ground state.", "The gap in r²SCAN+rVV10 is typically 20 to 30% too narrow, by our tests."], "values": {"mean_charges_e": {"K": 0.84, "Sb": 1.25, "S": -0.89}, "charges_of_unlike_sites_e": {"Sb1": 1.23, "Sb2": 1.24, "Sb3": 1.29, "Sb4": 1.21, "Sb5": 1.23, "Sb6": 1.25, "Sb7": 1.29, "Sb8": 1.24, "Sb9": 1.27, "Sb10": 1.26, "S1": -0.89, "S2": -0.87, "S3": -0.86, "S4": -0.88, "S5": -0.89, "S6": -0.9, "S7": -0.87, "S8": -0.89, "S9": -0.87, "S10": -0.87, "S11": -0.88, "S12": -0.91, "S13": -0.91, "S14": -0.87, "S15": -0.87, "S16": -0.93}, "mean_basin_volumes_Å3": {"K": 20.7, "Sb": 22.9, "S": 28.3}}, "structure": {"cell": {"a": 8.183, "b": 19.437, "c": 12.074, "beta": 131.16}, "sites": [["K", "2a", 0, 0.0507, 0], ["K", "2a", 0.0763, 0.441, 0.2703], ["Sb", "2a", 0.0549, 0.1294, 0.734], ["Sb", "2a", 0.2591, 0.2606, 0.2551], ["Sb", "2a", 0.2812, 0.2274, 0.5612], ["Sb", "2a", 0.4449, 0.3709, 0.0579], ["Sb", "2a", 0.4847, 0.0457, 0.4684], ["Sb", "2a", 0.5005, 0.4574, 0.7193], ["Sb", "2a", 0.6723, 0.1505, 0.2956], ["Sb", "2a", 0.68, 0.214, 0.0029], ["Sb", "2a", 0.8725, 0.2888, 0.8129], ["Sb", "2a", 0.9149, 0.3519, 0.5328], ["S", "2a", 0.0357, 0.1587, 0.2137], ["S", "2a", 0.0596, 0.4011, 0.8543], ["S", "2a", 0.077, 0.1105, 0.5429], ["S", "2a", 0.0961, 0.4606, 0.5517], ["S", "2a", 0.2483, 0.2781, 0.7317], ["S", "2a", 0.2973, 0.2243, 0.0818], ["S", "2a", 0.413, 0.0817, 0.9563], ["S", "2a", 0.4718, 0.4033, 0.2644], ["S", "2a", 0.513, 0.3423, 0.6034], ["S", "2a", 0.5118, 0.0355, 0.2797], ["S", "2a", 0.5509, 0.4927, 0.0547], ["S", "2a", 0.6286, 0.1972, 0.4648], ["S", "2a", 0.6517, 0.1661, 0.8058], ["S", "2a", 0.8562, 0.323, 0.0057], ["S", "2a", 0.8681, 0.0172, 0.6853], ["S", "2a", 0.914, 0.2936, 0.3518]], "relaxed_in": "r²SCAN+rVV10", "starting_structure": "a calculated one from the Materials Project"}, "ground_state": {"method": "r²SCAN+rVV10", "program": "our DFT code", "energy_above_hull_meV_per_atom": 0, "magnetic_order": "none"}, "run_times": {"this_property": ["Our DFT code, r²SCAN+rVV10 single point with Bader charges (56 atoms, 36 k-points): 2.0 min on 16 vCPUs (AMD EPYC)."]}}